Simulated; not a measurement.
{"formula": "Ca2TaMoO6", "space_group": "P2_1/c", "property": "relaxed structure and formation energy", "method": {"name": "r²SCAN+U (U = 2.7 eV on Mo)", "program": "dft", "known_error": "On oxides and halides with a U in our tests, it missed measured formation enthalpies by 0.03 eV per atom and volumes by 1% on average. Its competing phases and elements may have used any of our builds. Put on one zero, their energies agreed within 0.13 meV per atom in nine of ten, but about one magnetic run in fifty ended in another state."}, "notes": ["A learned potential took the relaxation's first steps, and DFT finished it. No distortion of lower symmetry was looked for, except any that an order of spins or orbitals brings, so the crystal may be unstable against one.", "The values with spin–orbit coupling rest on a further run, with no atom moved and the spins started along c. All the others leave it out.", "The hull is built from a list of measured and predicted phases of these elements, in the same method. Most of those were relaxed by a learned potential and then loosely by DFT, which in a few left the potential's cell as it was.", "The energies of the metals with a U, and of O₂, F₂ and Cl₂, each have a shift that is fitted to measured formation enthalpies.", "A label such as O1 counts that element's sites, in the structure's order.", "The formation energy is relative to fcc Ca, bcc Ta, Mo's fitted energy and O₂'s fitted energy.", "The gap in r²SCAN+U may be too narrow, but a U on Mo or W can also open a gap in a crystal that is really a metal.", "r²SCAN+U can choose the wrong magnetic order, or give one to a crystal that really has none."], "caution": "Some of these results are doubtful; see the notes after them.", "structure": {"cell": {"a": 5.488, "b": 5.68, "c": 9.567, "beta": 124.73}, "sites": [["Ca", "4e", 0.2342, 0.0529, 0.7476], ["Mo", "2a", 0, 0, 0], ["Ta", "2d", 0.5, 0, 0.5], ["O", "4e", 0.1592, 0.1931, 0.4517], ["O", "4e", 0.2532, 0.7122, 0.4434], ["O", "4e", 0.3595, 0.0376, 0.2585]], "relaxed_in": "r²SCAN+U (U = 2.7 eV on Mo)", "before_relaxation": {"source": "a guess, made by putting other elements into a known structure and scaling its cell", "space_group": "P2_1/c", "cell": {"a": 5.58, "b": 5.701, "c": 9.709, "beta": 124.95}, "sites": [["Ca", "4e", 0.238, 0.0451, 0.7484], ["Mo", "2a", 0, 0, 0], ["Ta", "2d", 0.5, 0, 0.5], ["O", "4e", 0.1638, 0.2059, 0.4563], ["O", "4e", 0.2488, 0.7098, 0.4533], ["O", "4e", 0.3378, 0.0252, 0.2513]]}}, "values": {"formation_energy_eV_per_atom": -3.098, "energy_above_hull_meV_per_atom": 0, "band_gap_eV": 2.54, "gap_is_direct": false, "least_direct_gap_eV": 2.74, "density_g_per_cm3": 6.14, "volume_Å3_per_atom": 12.26, "magnetic_order": "antiferromagnetic", "kind_of_order_is_decided_in_this_method": true, "net_moment_μB_per_formula_unit": 0.0, "formation_energy_with_spin_orbit_eV_per_atom": -3.096, "band_gap_with_spin_orbit_eV": 2.5, "dimensions_of_bonding": 3, "is_polar": false, "nearest_neighbours_Å": {"Ta–O": 1.98, "Mo–O": 2.12, "Ca–O": 2.32}, "neighbours": {"Ca": "8 O at 2.32 to 2.83 Å [1 more O at 3.27 Å]", "Mo": "6 O (4 at 2.12 and 2 at 2.13 Å) [MoO₆ octahedron, angles 87 to 93°]", "Ta": "6 O (2 at 1.98 and 4 at 1.99 Å) [TaO₆ octahedron]", "O1": "1 Ta at 1.98 Å, 1 Mo at 2.12 Å and 3 Ca (1 at 2.36, 1 at 2.64 and 1 at 2.74 Å)", "O2": "1 Ta at 1.99 Å, 1 Mo at 2.13 Å and 3 Ca (1 at 2.36, 1 at 2.59 and 1 at 2.83 Å)", "O3": "1 Ta at 1.99 Å, 1 Mo at 2.12 Å and 2 Ca at 2.32 and 2.41 Å"}, "shortest_distances_of_other_pairs_Å": {"Ca–Mo": 3.2, "Ca–Ta": 3.22, "Ca–Ca": 3.85, "Mo–Ta": 3.93}, "lowest_mixture_of_other_formulas": [{"formula": "Ca4Ta2O9", "space_group": "P2_1/c", "share_of_atoms": 0.375, "formation_energy_eV_per_atom": -3.431, "structure_is_from": "the Materials Project"}, {"formula": "CaMo2O4", "space_group": "Pnma", "share_of_atoms": 0.35, "formation_energy_eV_per_atom": -2.387, "structure_is_from": "the Materials Project"}, {"formula": "Ca2Ta2O7", "space_group": "P2_1", "share_of_atoms": 0.275, "formation_energy_eV_per_atom": -3.422, "structure_is_by_analogy": true}], "energy_above_that_mixture_meV_per_atom": -35}, "notes_on_the_results": {"notes": ["Through its 8 O, Ca shares faces with 1 Mo and 1 Ta, edges with 4 Ca, 2 Mo and 2 Ta, and corners with 6 Ca, 1 Mo and 1 Ta. Through its 6 O, Mo shares faces with 2 Ca, edges with 4 Ca, and corners with 2 Ca and 6 Ta. Through its 6 O, Ta shares faces with 2 Ca, edges with 4 Ca, and corners with 2 Ca and 6 Mo.", "Another structure of this formula, one from the Materials Project in space group P2_1/m, lies 23 meV per atom above the crystal.", "In rougher runs, whose k-points may differ, another magnetic order lies only 0.2 meV per Mo below the one that is given, and has a gap in r²SCAN+U that is about 0.3 eV wider.", "Occupations of the d shells' natural orbitals, out of 1 for each spin, with U = 2.7 eV on Mo: Mo, majority 0.98 × 2, 0.97, 0.29 × 2 and minority 0.26, 0.25, 0.13, 0.11 × 2.", "The band gap is indirect, from the zone-boundary point k = (0.5, 0.5, 0) to Γ. The least direct gap lies at the zone-boundary point k = (0.5, 0.5, −0.5). Here k is in the reciprocal axes of the conventional cell."]}, "run_times": {"relaxation_and_ground_state": ["The learned potential PET-MAD, first guess at the structure, which DFT may not use (20 atoms): 11 s on 4 vCPUs (AMD EPYC).", "r²SCAN+U single point, 6 runs (20 atoms): from 15 s (36 k-points, light settings) to 21 s (40 k-points, spin-polarised, light settings) on 4 vCPUs (AMD EPYC), summing to 1.8 min.", "r²SCAN+U single point, 9 runs (spin-polarised): from 8 s (20 atoms, 36 k-points, light settings) to 27 s (20 atoms, 150 k-points) on 16 vCPUs (AMD EPYC), summing to 2.6 min.", "r²SCAN+U relaxation (20 atoms, 36 k-points, spin-polarised, 6 steps): 15 s on 16 vCPUs (AMD EPYC).", "r²SCAN+U single point with band energies, 4 runs (20 atoms, spin-polarised): from 10 s (24 k-points, bands at 14 k-points) to 52 s (150 k-points, bands at 146 k-points) on 16 vCPUs (AMD EPYC), summing to 2.1 min.", "r²SCAN+U+SOC single point with band energies (20 atoms, 24 k-points, bands at 14 k-points): 20 s on 16 vCPUs (AMD EPYC).", "Together these used 93 vCPU-minutes."]}}